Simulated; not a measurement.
{"material": "amorphous SiO₂/largely crystalline HfO₂ with an oxide layer of 75% Lu and 25% Nb", "family": "dipole layers between amorphous silica and largely crystalline hafnia", "design": {"dopant": "Lu", "codopant": "Nb", "share": 25}, "added_cations_1e14_per_cm2": {"Lu": 5.44, "Nb": 1.81}, "method": "Learned potentials made this structure. NEP89 quenched the two films, and PET-MAD relaxed them, and then, with every mass set to 25 u, melted the middle of the stack at 5000 K, held it at 3200 K for 4.5 ps, cooled it to 1400 K in 9 ps and then to 100 K, and relaxed it. r²SCAN at 500 eV (PAW, Γ point, dipole correction) then relaxed it for up to 12 steps, towards 0.12 eV/Å. Atoms tagged 0 stayed where the potentials put them, and those tagged 2 moved as one body. The undoped stacks' and crystalline oxides' values were calculated beforehand in the DFT code, with the same PAW files. A threshold shift is the vacuum step of a blank, which is the same stack with a layer of HfO₂, less this stack's.", "check_against_measurements": "This method missed its check: for six elements, differences between mean shifts were 0.32 V off, where 0.25 was allowed and predicting no change gives 0.44. That supports a large change's direction, and not its size. The other quantities are unchecked. No measured shift was compared for Lu. No measured shift was compared for Nb.", "limits": "There is no silicon channel, gate metal or fixed charge, and the layer was put at the interface by hand. The potentials have no explicit long-range electrostatics. PET-MAD's energies favour large dipoles more than r²SCAN's do, so it probably exaggerates differences between layers. The slab's free faces can set its gap. The melt's height is fixed by an assumed volume for each oxide, which the added thickness mostly repeats.", "note": "This is one small glass. Its step scatters from glass to glass by 0.6 to 1.2 V, depending on the layer, so only the mean of many is a prediction. A state's shares are as the DFT code divides it among the atoms, and another division would give other shares.", "zero_of_the_shifts": "The blank only adds HfO₂ to HfO₂, which should shift nothing, yet its vacuum step lies 0.26 ± 0.05 V from that of the stack with no layer, for an unknown cause. So the zero of these shifts is unsure by about that much, and those from the blank were mostly more negative than the measured ones. This layer's mean shift is negative from the blank and positive from the stack with no layer, so the calculation doesn't show which way it moves a threshold.", "threshold_shift_of_all_cells_V": {"mean": -0.088, "standard_error": 0.078, "cells": 126, "mean_from_the_stack_with_no_layer": 0.186}, "r2SCAN": {"vacuum_step_hafnia_less_silica_eV": -0.417, "slab_gap_eV": 3.334, "highest_filled_state_shares": {"O": 0.95, "Si": 0.0, "Hf": 0.04, "Lu": 0.0, "Nb": 0.01}, "lowest_empty_state_shares": {"O": 0.33, "Si": 0.0, "Hf": 0.06, "Lu": 0.0, "Nb": 0.61}, "threshold_shift_V": -0.754, "largest_force_left_eV_per_angstrom": 0.103, "dopants": {"Lu": {"effective_coordination_number": 4.8, "oxygen_bond_angstrom": 2.176, "share_of_its_oxygens_on_Si": 0.45, "share_of_its_oxygens_on_Hf": 0.5}, "Nb": {"effective_coordination_number": 4.84, "oxygen_bond_angstrom": 1.943, "share_of_its_oxygens_on_Si": 0.09, "share_of_its_oxygens_on_Hf": 0.82}}, "Si_O_Si_bridges": 44, "oxygens_on_one_Si": 8, "O_O_bonds": 0}, "structure_from_the_learned_potentials": {"cell_angstrom": [10.5, 10.5, 29.0], "elements": "O O O O O Si Si O O O O O O O Si O O Si O O O Si Si Si Si O O Si O O O Si O Si O O O O O O O Si O O O Si O Si O O Si Si O O Si O Si O O Si Si O O O Si O Si O O Si O Si Hf Hf Hf Hf Hf O O O O Hf O O Hf O Hf Hf Hf O O O O Hf O Hf O O O O O O O O O O O O O O O Hf Hf O Hf O Hf O O O Hf O Hf O O O O Hf O Hf O Hf Hf Hf O O O O O O O O O Hf Lu O O O O O O O O O Lu Lu Nb O O Lu O Lu O Lu Nb O", "tags": "1110111100111110000111101000101100000110110110000100000100101100011000012121212121222121221112221112222122112112122122121111221111112122122122111111111111111111111111", "positions_angstrom": [[3.23, 8.514, 12.911], [2.375, 7.785, 10.375], [2.154, 4.642, 9.993], [6.349, 4.383, 5.668], [7.087, 8.89, 9.325], [3.23, 7.444, 11.699], [1.901, 4.686, 11.609], [4.781, 7.381, 11.221], [3.03, 7.819, 6.02], [0.044, 4.913, 8.398], [10.33, 0.316, 9.881], [9.245, 1.95, 12.141], [8.366, 9.669, 11.672], [5.859, 5.064, 11.272], [5.171, 1.87, 11.638], [4.617, 9.996, 6.188], [5.6, 1.878, 5.674], [1.66, 4.864, 8.455], [2.139, 3.711, 7.422], [2.454, 6.102, 12.224], [7.445, 7.226, 11.313], [6.708, 4.389, 12.49], [2.472, 8.971, 9.305], [7.954, 4.515, 5.932], [6.065, 6.533, 10.729], [3.749, 8.804, 8.369], [10.024, 2.492, 7.354], [2.183, 3.877, 5.801], [7.004, 2.593, 9.578], [4.959, 3.397, 7.747], [2.404, 10.331, 10.186], [9.516, 3.448, 11.508], [3.728, 3.622, 5.372], [8.817, 10.15, 6.068], [9.662, 0.844, 5.336], [1.021, 2.878, 5.206], [1.15, 9.013, 8.367], [5.97, 2.945, 12.553], [6.249, 6.46, 9.126], [2.187, 6.271, 7.859], [2.735, 3.637, 12.523], [2.441, 2.074, 12.81], [5.723, 0.973, 8.147], [9.526, 8.344, 9.748], [6.116, 0.566, 11.66], [6.803, 7.678, 8.219], [1.872, 5.429, 5.393], [10.202, 9.527, 8.851], [5.679, 7.827, 7.05], [3.851, 1.305, 12.452], [5.149, 3.364, 6.12], [10.038, 2.383, 5.726], [9.385, 9.998, 7.569], [8.171, 4.303, 7.548], [5.798, 0.552, 6.565], [4.563, 2.345, 10.197], [9.48, 3.697, 8.296], [8.848, 3.365, 5.186], [1.383, 1.712, 11.625], [4.233, 8.568, 6.855], [8.129, 8.512, 10.594], [9.46, 3.144, 9.858], [7.244, 10.468, 6.185], [8.555, 5.945, 5.416], [9.135, 7.288, 6.135], [6.689, 5.27, 13.799], [5.572, 2.414, 8.91], [8.223, 7.359, 7.494], [0.26, 7.228, 6.312], [1.817, 6.752, 6.348], [8.934, 8.699, 5.333], [1.068, 0.244, 11.036], [0.95, 1.402, 23.378], [5.088, 5.134, 19.685], [3.544, 3.152, 22.293], [2.464, 6.744, 18.245], [8.793, 6.652, 22.27], [1.2, 1.85, 17.876], [2.428, 4.901, 21.997], [6.717, 4.539, 18.584], [7.673, 4.903, 21.985], [0.198, 1.425, 19.52], [4.915, 3.156, 23.766], [7.357, 10.146, 23.803], [6.209, 1.401, 23.389], [1.238, 4.92, 17.859], [3.545, 6.654, 22.29], [7.727, 6.425, 18.24], [8.791, 10.152, 22.269], [2.102, 3.15, 23.814], [3.675, 8.385, 18.276], [9.214, 4.93, 18.215], [3.807, 10.205, 20.2], [6.21, 4.902, 23.386], [10.159, 3.152, 23.745], [0.954, 4.9, 23.38], [9.042, 1.058, 18.228], [8.869, 3.22, 16.347], [1.123, 6.681, 19.873], [4.954, 1.408, 21.808], [4.955, 8.402, 21.806], [7.358, 6.652, 23.801], [2.1, 6.652, 23.807], [3.191, 7.081, 16.222], [7.674, 8.402, 21.982], [10.202, 1.406, 21.788], [6.26, 6.9, 19.587], [9.163, 3.093, 19.991], [10.202, 8.406, 21.79], [3.791, 6.721, 20.173], [2.06, 1.532, 14.264], [6.211, 8.4, 23.385], [4.774, 8.335, 16.516], [7.358, 3.153, 23.803], [0.954, 8.403, 23.377], [8.675, 8.56, 18.014], [3.543, 10.155, 22.289], [4.914, 10.155, 23.761], [3.75, 5.071, 18.242], [2.099, 10.153, 23.81], [8.146, 3.035, 18.134], [0.872, 10.088, 19.717], [5.019, 8.557, 19.737], [6.207, 6.912, 16.809], [10.16, 6.653, 23.744], [4.914, 6.654, 23.766], [1.293, 3.279, 19.955], [10.367, 8.391, 19.584], [8.855, 9.905, 20.169], [9.878, 8.136, 16.142], [4.126, 3.148, 20.0], [0.057, 4.929, 19.732], [8.791, 3.153, 22.27], [2.582, 3.271, 18.287], [2.426, 1.404, 21.995], [10.202, 4.9, 21.792], [0.749, 7.927, 17.729], [2.429, 8.406, 21.996], [4.952, 4.907, 21.807], [6.358, 10.194, 20.18], [10.158, 10.158, 23.743], [7.673, 1.402, 21.992], [0.484, 6.703, 15.245], [4.933, 1.258, 19.63], [2.072, 8.104, 14.731], [0.466, 9.479, 15.091], [6.032, 9.38, 17.902], [3.426, 9.744, 15.499], [0.326, 4.344, 11.886], [8.549, 8.647, 14.628], [8.245, 4.314, 11.948], [2.86, 3.187, 16.208], [4.818, 1.353, 15.023], [9.004, 6.663, 20.043], [7.134, 6.994, 14.845], [9.617, 10.154, 13.543], [7.645, 10.264, 18.742], [6.646, 1.592, 18.54], [3.843, 1.482, 17.888], [4.694, 10.05, 13.671], [0.647, 9.757, 12.206], [10.213, 4.851, 16.282], [8.667, 6.416, 16.314], [8.017, 1.095, 10.646], [3.287, 1.419, 15.936], [5.664, 8.518, 14.667]]}, "structure_after_r2SCAN": {"cell_angstrom": [10.5, 10.5, 29.0], "elements": "O O O O O Si Si O O O O O O O Si O O Si O O O Si Si Si Si O O Si O O O Si O Si O O O O O O O Si O O O Si O Si O O Si Si O O Si O Si O O Si Si O O O Si O Si O O Si O Si Hf Hf Hf Hf Hf O O O O Hf O O Hf O Hf Hf Hf O O O O Hf O Hf O O O O O O O O O O O O O O O Hf Hf O Hf O Hf O O O Hf O Hf O O O O Hf O Hf O Hf Hf Hf O O O O O O O O O Hf Lu O O O O O O O O O Lu Lu Nb O O Lu O Lu O Lu Nb O", "tags": "1110111100111110000111101000101100000110110110000100000100101100011000012121212121222121221112221112222122112112122122121111221111112122122122111111111111111111111111", "positions_angstrom": [[3.241, 8.579, 12.787], [2.362, 7.777, 10.331], [2.163, 4.655, 9.982], [6.349, 4.383, 5.668], [7.079, 8.89, 9.313], [3.228, 7.447, 11.646], [1.884, 4.727, 11.588], [4.771, 7.307, 11.177], [3.03, 7.819, 6.02], [0.044, 4.913, 8.398], [10.337, 0.34, 9.836], [9.262, 1.935, 12.12], [8.339, 9.699, 11.614], [5.917, 5.002, 11.18], [5.149, 1.911, 11.59], [4.617, 9.996, 6.188], [5.6, 1.878, 5.674], [1.66, 4.864, 8.455], [2.139, 3.711, 7.422], [2.418, 6.143, 12.201], [7.439, 7.219, 11.286], [6.687, 4.379, 12.472], [2.471, 8.983, 9.293], [7.954, 4.515, 5.932], [6.074, 6.494, 10.694], [3.749, 8.804, 8.369], [10.024, 2.492, 7.354], [2.183, 3.877, 5.801], [7.018, 2.609, 9.528], [4.959, 3.397, 7.747], [2.421, 10.355, 10.148], [9.516, 3.447, 11.504], [3.728, 3.622, 5.372], [8.817, 10.15, 6.068], [9.662, 0.844, 5.336], [1.021, 2.878, 5.206], [1.15, 9.013, 8.367], [5.942, 2.944, 12.547], [6.261, 6.441, 9.093], [2.187, 6.271, 7.859], [2.729, 3.682, 12.486], [2.408, 2.118, 12.713], [5.723, 0.973, 8.147], [9.526, 8.344, 9.746], [6.089, 0.604, 11.584], [6.803, 7.678, 8.219], [1.872, 5.429, 5.393], [10.202, 9.527, 8.851], [5.679, 7.827, 7.05], [3.803, 1.344, 12.34], [5.149, 3.364, 6.12], [10.038, 2.383, 5.726], [9.385, 9.998, 7.569], [8.171, 4.303, 7.548], [5.798, 0.552, 6.565], [4.56, 2.411, 10.16], [9.48, 3.697, 8.296], [8.848, 3.365, 5.186], [1.368, 1.78, 11.503], [4.233, 8.568, 6.855], [8.122, 8.512, 10.577], [9.448, 3.155, 9.859], [7.244, 10.468, 6.185], [8.555, 5.945, 5.416], [9.135, 7.288, 6.135], [6.582, 5.318, 13.73], [5.576, 2.423, 8.892], [8.223, 7.359, 7.494], [0.26, 7.228, 6.312], [1.817, 6.752, 6.348], [8.934, 8.699, 5.333], [1.08, 0.286, 10.977], [0.899, 1.548, 23.142], [5.03, 5.265, 19.458], [3.494, 3.299, 22.058], [2.414, 6.855, 18.042], [8.742, 6.798, 22.034], [1.148, 1.97, 17.656], [2.377, 5.047, 21.762], [6.668, 4.666, 18.385], [7.622, 5.049, 21.75], [0.117, 1.543, 19.285], [4.864, 3.303, 23.531], [7.307, 10.293, 23.568], [6.159, 1.547, 23.154], [1.194, 5.05, 17.645], [3.495, 6.8, 22.055], [7.679, 6.533, 18.052], [8.74, 10.298, 22.033], [2.051, 3.296, 23.579], [3.622, 8.498, 18.057], [9.167, 5.046, 18.0], [3.765, 10.342, 19.963], [6.159, 5.048, 23.151], [10.109, 3.298, 23.509], [0.903, 5.046, 23.144], [8.98, 1.199, 17.963], [8.797, 3.39, 16.107], [1.067, 6.809, 19.666], [4.904, 1.555, 21.572], [4.904, 8.549, 21.571], [7.308, 6.798, 23.565], [2.05, 6.799, 23.571], [3.136, 7.18, 16.011], [7.623, 8.548, 21.747], [10.151, 1.552, 21.553], [6.199, 7.03, 19.363], [9.091, 3.219, 19.757], [10.152, 8.552, 21.554], [3.735, 6.855, 19.939], [1.975, 1.579, 14.139], [6.16, 8.546, 23.149], [4.724, 8.41, 16.322], [7.307, 3.3, 23.567], [0.903, 8.549, 23.142], [8.627, 8.71, 17.805], [3.492, 10.302, 22.054], [4.863, 10.302, 23.526], [3.703, 5.192, 18.013], [2.048, 10.299, 23.575], [8.081, 3.166, 17.894], [0.824, 10.219, 19.47], [4.967, 8.685, 19.513], [6.16, 7.008, 16.609], [10.11, 6.8, 23.509], [4.863, 6.8, 23.531], [1.231, 3.406, 19.732], [10.321, 8.533, 19.366], [8.818, 10.089, 19.932], [9.815, 8.284, 15.986], [4.068, 3.288, 19.776], [0.007, 5.057, 19.512], [8.74, 3.299, 22.034], [2.523, 3.394, 18.083], [2.376, 1.551, 21.759], [10.151, 5.047, 21.556], [0.703, 8.039, 17.522], [2.378, 8.552, 21.761], [4.902, 5.053, 21.571], [6.316, 10.327, 19.963], [10.107, 10.304, 23.508], [7.623, 1.548, 21.756], [0.404, 6.859, 15.017], [4.888, 1.394, 19.427], [1.998, 8.244, 14.564], [0.418, 9.638, 14.991], [5.981, 9.506, 17.677], [3.395, 9.856, 15.331], [0.31, 4.372, 11.856], [8.487, 8.821, 14.494], [8.253, 4.286, 12.015], [2.816, 3.286, 16.007], [4.785, 1.462, 14.876], [8.945, 6.806, 19.812], [7.114, 7.093, 14.664], [9.601, 10.308, 13.458], [7.58, 10.41, 18.515], [6.584, 1.726, 18.313], [3.787, 1.595, 17.703], [4.683, 10.134, 13.546], [0.661, 9.809, 12.153], [10.172, 5.0, 16.067], [8.626, 6.552, 16.131], [8.014, 1.107, 10.591], [3.248, 1.514, 15.789], [5.638, 8.592, 14.484]]}, "run_times": ["melt and quench of 2 cells with the learned potential PET-MAD, 64 runs (166 atoms): 3,004 to 6,030 s each on 4 vCPUs (AMD EPYC).", "r²SCAN relaxation, 127 runs (166 atoms): 113 to 1,209 s each on 16 vCPUs (AMD EPYC, Intel Xeon).", "HSE06 single point, 4 runs (166 atoms): 428 to 587 s each on 16 vCPUs (AMD EPYC)."]}